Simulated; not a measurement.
{"material": "amorphous Al₀.₇Nb₀.₃O₁.₈ on GaN", "family": "amorphous insulators on GaN and silicon carbide", "design": {"channel": "GaN", "host": "Al", "guest": "Nb", "share": 0.3, "nitrogen": 0}, "what": "one periodic stack of amorphous Al₀.₇Nb₀.₃O₁.₈ and GaN(0001), with two interfaces", "formula": "Al28Ga120Nb12H18N120O81", "method": "Quenched from the melt with the learned potential PET-MAD, and partly relaxed in r²SCAN with the channel's inner planes held. The barriers use this stack's line-up, HSE06 edges for the channel, and dielectric-dependent PBE0 edges for the vibrating glass. The channel is two mirrored halves, whose backs are capped with hydrogen and face each other across a gap.", "check_against_measurements": {"summary": "Barriers for holes were compared with 18 photoemission values from three groups, mostly of simple oxides on GaN. A change of insulator within one group's values was 0.63 eV off, against 1.03 eV for predicting no change, but among the metal oxides alone it was hardly better than predicting no change. Barriers for electrons failed the same check (1.6 eV off, no better than no change), and oxynitrides, the interface's own dipole and the other properties are unchecked.", "properties": {"barrier for holes": {"bar": "missed, with an error in a change of 0.63 eV, where 0.5 was allowed and predicting no change gives 1.03", "least_change_taken_as_resolved": "0.65 eV"}}, "failed": {"barrier for electrons": "an error in a change of 1.63 eV, against a bar of 0.50 and 1.60 for predicting no change"}}, "known_limit": "Against 12 measured cases on GaN and SiC, ten of this method's conduction edges were within about 0.8 eV, as often high as low. MgO's was about 3 eV too low, and that of an oxide of Al and Ti 1.5 eV too high. So a change in the barrier for electrons between insulators was no better than predicting none.", "caveats": ["By our own rule, a cell is partly crystallised if its cations' strongest Bragg peak is over half a perfect crystal's. Glassy ones have 0.15 to 0.4 of it, and some lie between.", "The hybrid's gaps of these glasses can miss those of real films by about 2 eV either way. Silica's is 9.9 eV against a measured 8.9 (Afanas'ev and Stesmans, 2000), and MgO's barriers on GaN are 2.3 eV for holes and 0.1 for electrons, against a measured 1.2 and 2.8 (Supardan and colleagues, 2019)."], "against_photoemission": "This very pair wasn't compared. In the check's Al₂O₃ on GaN, the insulator's conduction edge over the channel's valence edge is 0.13 eV above the median of 3 series of measurements (whose values span 0.8 eV), and the barrier for holes is within 0.1 eV of the median of 2 series of measurements (whose values span 0.8 eV). This design may miss by another amount.", "quench_ps": 14.1, "partly_crystallised": false, "strongest_bragg_peak_of_the_cations": 0.285, "barriers_ev": {"electrons": 1.387, "holes": 1.453}, "r2scan_gap_at_one_k_point_ev": 2.371, "largest_force_left_ev_angstrom": 0.091, "structure_from_learned_potential": {"lattice_angstrom": [[9.567, 5.524, 0.0], [-9.567, 5.524, 0.0], [0.0, 0.0, 45.469]], "sites_fractional": [["Ga", 0.9992, 0.4976, 0.6164], ["Ga", 0.1674, 0.8343, 0.6168], ["Ga", 0.9993, 0.9994, 0.615], ["Ga", 0.1596, 0.3274, 0.6153], ["Ga", 0.3321, 0.6693, 0.6157], ["Ga", 0.3288, 0.1648, 0.6199], ["Ga", 0.4945, 0.5033, 0.6191], ["Ga", 0.6642, 0.8317, 0.6137], ["Ga", 0.502, 0.0051, 0.6166], ["Ga", 0.6696, 0.3374, 0.6201], ["Ga", 0.8242, 0.6652, 0.6171], ["Ga", 0.8321, 0.1642, 0.6154], ["N", 0.1638, 0.6668, 0.6029], ["N", 0.3334, 0.0016, 0.6028], ["N", 0.1659, 0.1652, 0.6019], ["N", 0.3267, 0.4983, 0.6031], ["N", 0.499, 0.8363, 0.6022], ["N", 0.499, 0.3351, 0.6064], ["N", 0.6594, 0.6628, 0.6013], ["N", 0.8329, 0.9987, 0.6012], ["N", 0.667, 0.1716, 0.6033], ["N", 0.8333, 0.5013, 0.6038], ["N", 0.9971, 0.8289, 0.6033], ["N", 0.9954, 0.3315, 0.6014], ["Ga", 0.1661, 0.6668, 0.5599], ["Ga", 0.3335, 0.0009, 0.5603], ["Ga", 0.1673, 0.1665, 0.5597], ["Ga", 0.3331, 0.4997, 0.5601], ["Ga", 0.4999, 0.8341, 0.5595], ["Ga", 0.4999, 0.3335, 0.5618], ["Ga", 0.6655, 0.6654, 0.5594], ["Ga", 0.8337, 0.0002, 0.5591], ["Ga", 0.6666, 0.1679, 0.5603], ["Ga", 0.8328, 0.4996, 0.5606], ["Ga", 0.9995, 0.8321, 0.5601], ["Ga", 0.9995, 0.3331, 0.5593], ["N", 0.0, 0.5, 0.5459], ["N", 0.1667, 0.8333, 0.5459], ["N", 0.0, 0.0, 0.5459], ["N", 0.1667, 0.3333, 0.5459], ["N", 0.3333, 0.6667, 0.5459], ["N", 0.3333, 0.1667, 0.5459], ["N", 0.5, 0.5, 0.5459], ["N", 0.6667, 0.8333, 0.5459], ["N", 0.5, 0.0, 0.5459], ["N", 0.6667, 0.3333, 0.5459], ["N", 0.8333, 0.6667, 0.5459], ["N", 0.8333, 0.1667, 0.5459], ["Ga", 0.0, 0.5, 0.5028], ["Ga", 0.1667, 0.8333, 0.5028], ["Ga", 0.0, 0.0, 0.5028], ["Ga", 0.1667, 0.3333, 0.5028], ["Ga", 0.3333, 0.6667, 0.5028], ["Ga", 0.3333, 0.1667, 0.5028], ["Ga", 0.5, 0.5, 0.5028], ["Ga", 0.6667, 0.8333, 0.5028], ["Ga", 0.5, 0.0, 0.5028], ["Ga", 0.6667, 0.3333, 0.5028], ["Ga", 0.8333, 0.6667, 0.5028], ["Ga", 0.8333, 0.1667, 0.5028], ["N", 0.1667, 0.6667, 0.4888], ["N", 0.3333, 1.0, 0.4888], ["N", 0.1667, 0.1667, 0.4888], ["N", 0.3333, 0.5, 0.4888], ["N", 0.5, 0.8333, 0.4888], ["N", 0.5, 0.3333, 0.4888], ["N", 0.6667, 0.6667, 0.4888], ["N", 0.8333, 1.0, 0.4888], ["N", 0.6667, 0.1667, 0.4888], ["N", 0.8333, 0.5, 0.4888], ["N", 0.0, 0.8333, 0.4888], ["N", 1.0, 0.3333, 0.4888], ["Ga", 0.1667, 0.6667, 0.4457], ["Ga", 0.3333, 1.0, 0.4457], ["Ga", 0.1667, 0.1667, 0.4457], ["Ga", 0.3333, 0.5, 0.4457], ["Ga", 0.5, 0.8333, 0.4457], ["Ga", 0.5, 0.3333, 0.4457], ["Ga", 0.6667, 0.6667, 0.4457], ["Ga", 0.8333, 1.0, 0.4457], ["Ga", 0.6667, 0.1667, 0.4457], ["Ga", 0.8333, 0.5, 0.4457], ["Ga", 0.0, 0.8333, 0.4457], ["Ga", 1.0, 0.3333, 0.4457], ["N", 0.0, 0.5, 0.4316], ["N", 0.1667, 0.8333, 0.4316], ["N", 0.0, 0.0, 0.4316], ["N", 0.1667, 0.3333, 0.4316], ["N", 0.3333, 0.6667, 0.4316], ["N", 0.3333, 0.1667, 0.4316], ["N", 0.5, 0.5, 0.4316], ["N", 0.6667, 0.8333, 0.4316], ["N", 0.5, 0.0, 0.4316], ["N", 0.6667, 0.3333, 0.4316], ["N", 0.8333, 0.6667, 0.4316], ["N", 0.8333, 0.1667, 0.4316], ["Ga", 0.0, 0.5, 0.3886], ["Ga", 0.1667, 0.8333, 0.3886], ["Ga", 0.0, 0.0, 0.3886], ["Ga", 0.1667, 0.3333, 0.3886], ["Ga", 0.3333, 0.6667, 0.3886], ["Ga", 0.3333, 0.1667, 0.3886], ["Ga", 0.5, 0.5, 0.3886], ["Ga", 0.6667, 0.8333, 0.3886], ["Ga", 0.5, 0.0, 0.3886], ["Ga", 0.6667, 0.3333, 0.3886], ["Ga", 0.8333, 0.6667, 0.3886], ["Ga", 0.8333, 0.1667, 0.3886], ["N", 0.1667, 0.6667, 0.3745], ["N", 0.3333, 1.0, 0.3745], ["N", 0.1667, 0.1667, 0.3745], ["N", 0.3333, 0.5, 0.3745], ["N", 0.5, 0.8333, 0.3745], ["N", 0.5, 0.3333, 0.3745], ["N", 0.6667, 0.6667, 0.3745], ["N", 0.8333, 1.0, 0.3745], ["N", 0.6667, 0.1667, 0.3745], ["N", 0.8333, 0.5, 0.3745], ["N", 0.0, 0.8333, 0.3745], ["N", 1.0, 0.3333, 0.3745], ["H", 0.3333, 1.0, 0.3521], ["H", 0.1667, 0.1667, 0.3521], ["H", 0.3333, 0.5, 0.3521], ["H", 0.5, 0.8333, 0.3521], ["H", 0.6667, 0.6667, 0.3521], ["H", 0.6667, 0.1667, 0.3521], ["H", 0.8333, 0.5, 0.3521], ["H", 0.0, 0.8333, 0.3521], ["H", 1.0, 0.3333, 0.3521], ["Ga", 0.9994, 0.4966, 0.0009], ["Ga", 0.1749, 0.8424, 0.9993], ["Ga", 0.0067, 0.0007, 0.0009], ["Ga", 0.1626, 0.3294, 0.9993], ["Ga", 0.3374, 0.669, 0.9988], ["Ga", 0.3361, 0.166, 0.9985], ["Ga", 0.5014, 0.4991, 0.0007], ["Ga", 0.6711, 0.8318, 0.0016], ["Ga", 0.5068, 0.0034, 0.9977], ["Ga", 0.6668, 0.3308, 0.0006], ["Ga", 0.8331, 0.6638, 0.0008], ["Ga", 0.834, 0.1621, 0.0023], ["N", 0.1684, 0.6682, 0.0121], ["N", 0.3444, 0.0064, 0.0147], ["N", 0.1711, 0.1675, 0.0142], ["N", 0.3314, 0.4983, 0.0126], ["N", 0.504, 0.8342, 0.0133], ["N", 0.5017, 0.3328, 0.014], ["N", 0.667, 0.6644, 0.0151], ["N", 0.8369, 0.9971, 0.0153], ["N", 0.671, 0.168, 0.0147], ["N", 0.8343, 0.4985, 0.0146], ["N", 0.0006, 0.8309, 0.0137], ["N", 0.0007, 0.3323, 0.015], ["Ga", 0.1672, 0.6675, 0.0563], ["Ga", 0.3357, 0.0018, 0.0568], ["Ga", 0.168, 0.1671, 0.0569], ["Ga", 0.3328, 0.4998, 0.0564], ["Ga", 0.5004, 0.8342, 0.0565], ["Ga", 0.4998, 0.3326, 0.0569], ["Ga", 0.6668, 0.6663, 0.0575], ["Ga", 0.834, 0.9995, 0.0577], ["Ga", 0.6665, 0.1664, 0.0572], ["Ga", 0.8332, 0.4995, 0.0573], ["Ga", 0.0003, 0.833, 0.0568], ["Ga", 0.0003, 0.3332, 0.0575], ["N", 0.0, 0.5, 0.0712], ["N", 0.1667, 0.8333, 0.0712], ["N", 0.0, 0.0, 0.0712], ["N", 0.1667, 0.3333, 0.0712], ["N", 0.3333, 0.6667, 0.0712], ["N", 0.3333, 0.1667, 0.0712], ["N", 0.5, 0.5, 0.0712], ["N", 0.6667, 0.8333, 0.0712], ["N", 0.5, 0.0, 0.0712], ["N", 0.6667, 0.3333, 0.0712], ["N", 0.8333, 0.6667, 0.0712], ["N", 0.8333, 0.1667, 0.0712], ["Ga", 0.0, 0.5, 0.1142], ["Ga", 0.1667, 0.8333, 0.1142], ["Ga", 0.0, 0.0, 0.1142], ["Ga", 0.1667, 0.3333, 0.1142], ["Ga", 0.3333, 0.6667, 0.1142], ["Ga", 0.3333, 0.1667, 0.1142], ["Ga", 0.5, 0.5, 0.1142], ["Ga", 0.6667, 0.8333, 0.1142], ["Ga", 0.5, 0.0, 0.1142], ["Ga", 0.6667, 0.3333, 0.1142], ["Ga", 0.8333, 0.6667, 0.1142], ["Ga", 0.8333, 0.1667, 0.1142], ["N", 0.1667, 0.6667, 0.1283], ["N", 0.3333, 1.0, 0.1283], ["N", 0.1667, 0.1667, 0.1283], ["N", 0.3333, 0.5, 0.1283], ["N", 0.5, 0.8333, 0.1283], ["N", 0.5, 0.3333, 0.1283], ["N", 0.6667, 0.6667, 0.1283], ["N", 0.8333, 1.0, 0.1283], ["N", 0.6667, 0.1667, 0.1283], ["N", 0.8333, 0.5, 0.1283], ["N", 0.0, 0.8333, 0.1283], ["N", 1.0, 0.3333, 0.1283], ["Ga", 0.1667, 0.6667, 0.1714], ["Ga", 0.3333, 1.0, 0.1714], ["Ga", 0.1667, 0.1667, 0.1714], ["Ga", 0.3333, 0.5, 0.1714], ["Ga", 0.5, 0.8333, 0.1714], ["Ga", 0.5, 0.3333, 0.1714], ["Ga", 0.6667, 0.6667, 0.1714], ["Ga", 0.8333, 1.0, 0.1714], ["Ga", 0.6667, 0.1667, 0.1714], ["Ga", 0.8333, 0.5, 0.1714], ["Ga", 0.0, 0.8333, 0.1714], ["Ga", 1.0, 0.3333, 0.1714], ["N", 0.0, 0.5, 0.1854], ["N", 0.1667, 0.8333, 0.1854], ["N", 0.0, 0.0, 0.1854], ["N", 0.1667, 0.3333, 0.1854], ["N", 0.3333, 0.6667, 0.1854], ["N", 0.3333, 0.1667, 0.1854], ["N", 0.5, 0.5, 0.1854], ["N", 0.6667, 0.8333, 0.1854], ["N", 0.5, 0.0, 0.1854], ["N", 0.6667, 0.3333, 0.1854], ["N", 0.8333, 0.6667, 0.1854], ["N", 0.8333, 0.1667, 0.1854], ["Ga", 0.0, 0.5, 0.2285], ["Ga", 0.1667, 0.8333, 0.2285], ["Ga", 0.0, 0.0, 0.2285], ["Ga", 0.1667, 0.3333, 0.2285], ["Ga", 0.3333, 0.6667, 0.2285], ["Ga", 0.3333, 0.1667, 0.2285], ["Ga", 0.5, 0.5, 0.2285], ["Ga", 0.6667, 0.8333, 0.2285], ["Ga", 0.5, 0.0, 0.2285], ["Ga", 0.6667, 0.3333, 0.2285], ["Ga", 0.8333, 0.6667, 0.2285], ["Ga", 0.8333, 0.1667, 0.2285], ["N", 0.1667, 0.6667, 0.2426], ["N", 0.3333, 1.0, 0.2426], ["N", 0.1667, 0.1667, 0.2426], ["N", 0.3333, 0.5, 0.2426], ["N", 0.5, 0.8333, 0.2426], ["N", 0.5, 0.3333, 0.2426], ["N", 0.6667, 0.6667, 0.2426], ["N", 0.8333, 1.0, 0.2426], ["N", 0.6667, 0.1667, 0.2426], ["N", 0.8333, 0.5, 0.2426], ["N", 0.0, 0.8333, 0.2426], ["N", 1.0, 0.3333, 0.2426], ["H", 0.3333, 1.0, 0.265], ["H", 0.1667, 0.1667, 0.265], ["H", 0.3333, 0.5, 0.265], ["H", 0.5, 0.8333, 0.265], ["H", 0.6667, 0.6667, 0.265], ["H", 0.6667, 0.1667, 0.265], ["H", 0.8333, 0.5, 0.265], ["H", 0.0, 0.8333, 0.265], ["H", 1.0, 0.3333, 0.265], ["Al", 0.1712, 0.1808, 0.9419], ["Nb", 0.6169, 0.2549, 0.7808], ["O", 0.0362, 0.3648, 0.9061], ["O", 0.5177, 0.692, 0.7019], ["Al", 0.2038, 0.9167, 0.9273], ["Nb", 0.0346, 0.3578, 0.6823], ["O", 0.5496, 0.6846, 0.9157], ["O", 0.5016, 0.0114, 0.6576], ["O", 0.2929, 0.6015, 0.8979], ["Al", 0.7799, 0.5142, 0.6816], ["O", 0.8715, 0.6654, 0.8041], ["Al", 0.9626, 0.3057, 0.9432], ["O", 0.164, 0.1749, 0.7524], ["O", 0.7771, 0.7026, 0.9082], ["O", 0.0071, 0.634, 0.856], ["O", 0.3058, 0.7885, 0.7975], ["O", 0.2091, 0.4822, 0.6988], ["O", 0.9562, 0.4528, 0.9606], ["Nb", 0.5869, 0.4595, 0.7426], ["O", 0.8654, 0.9911, 0.9082], ["Al", 0.3339, 0.4801, 0.83], ["O", 0.45, 0.486, 0.8567], ["O", 0.118, 0.3044, 0.9591], ["O", 0.4119, 0.9735, 0.8522], ["O", 0.7161, 0.3624, 0.8128], ["O", 0.6771, 0.9931, 0.7017], ["O", 0.8926, 0.356, 0.8552], ["O", 0.9419, 0.8396, 0.7529], ["O", 0.562, 0.1689, 0.7142], ["Al", 0.9143, 0.2184, 0.7699], ["O", 0.8175, 0.1306, 0.6554], ["O", 0.1817, 0.42, 0.852], ["O", 0.7614, 0.6241, 0.6552], ["O", 0.974, 0.2258, 0.8063], ["Al", 0.4602, 0.0029, 0.888], ["O", 0.2088, 0.927, 0.9644], ["O", 0.3275, 0.8731, 0.9117], ["O", 0.4732, 0.0848, 0.7929], ["O", 0.0519, 0.3408, 0.7493], ["Nb", 0.4126, 0.7483, 0.9202], ["O", 0.111, 0.2941, 0.6543], ["O", 0.8047, 0.0725, 0.8558], ["Al", 0.6428, 0.6641, 0.6793], ["O", 0.1926, 0.8574, 0.6583], ["O", 0.72, 0.8311, 0.9612], ["Al", 0.3684, 0.5909, 0.6802], ["O", 0.8467, 0.1399, 0.9619], ["O", 0.074, 0.1718, 0.8686], ["O", 0.6363, 0.5131, 0.7015], ["O", 0.4564, 0.647, 0.8132], ["Nb", 0.0164, 0.0312, 0.7356], ["Al", 0.698, 0.9677, 0.7782], ["Al", 0.2053, 0.4162, 0.8917], ["O", 0.8576, 0.5034, 0.9075], ["O", 0.5205, 0.5223, 0.9601], ["Al", 0.3466, 0.8568, 0.6722], ["O", 0.5536, 0.8406, 0.7566], ["O", 0.4752, 0.5443, 0.6578], ["O", 0.1107, 0.7249, 0.7496], ["O", 0.7161, 0.3957, 0.7486], ["Nb", 0.9715, 0.2364, 0.8462], ["O", 0.8693, 0.0431, 0.7584], ["O", 0.2788, 0.381, 0.7973], ["Al", 0.4313, 0.3791, 0.9353], ["O", 0.3783, 0.8401, 0.7079], ["O", 0.989, 0.9719, 0.6557], ["Nb", 0.9313, 0.7027, 0.8861], ["O", 0.7027, 0.343, 0.6616], ["O", 0.6845, 0.8241, 0.6536], ["O", 0.4859, 0.3132, 0.7717], ["O", 0.5149, 0.1552, 0.9068], ["O", 0.9237, 0.6233, 0.7019], ["O", 0.6604, 0.782, 0.8616], ["Al", 0.16, 0.658, 0.7765], ["Al", 0.8842, 0.3722, 0.8935], ["O", 0.3356, 0.2324, 0.9597], ["Nb", 0.6083, 0.5785, 0.8801], ["Al", 0.4238, 0.7356, 0.7837], ["Al", 0.0141, 0.7582, 0.726], ["O", 0.7917, 0.2453, 0.9204], ["O", 0.2752, 0.3356, 0.9151], ["Al", 0.4258, 0.9451, 0.8166], ["O", 0.0159, 0.0304, 0.9601], ["O", 0.7461, 0.5695, 0.8586], ["Al", 0.816, 0.7522, 0.7805], ["O", 0.7496, 0.8485, 0.7983], ["O", 0.7934, 0.8248, 0.7016], ["Nb", 0.2416, 0.3963, 0.7589], ["O", 0.6665, 0.3315, 0.959], ["O", 0.7329, 0.1528, 0.7739], ["O", 0.1609, 0.0505, 0.9144], ["O", 0.5691, 0.9255, 0.8974], ["Al", 0.6181, 0.7918, 0.8256], ["O", 0.8529, 0.2871, 0.702], ["O", 0.3562, 0.6939, 0.9583], ["Al", 0.6205, 0.1754, 0.9366], ["Al", 0.8507, 0.9936, 0.9472], ["Nb", 0.6679, 0.1655, 0.6868], ["Al", 0.7221, 0.9397, 0.8827], ["Al", 0.6746, 0.6683, 0.9421], ["O", 0.0553, 0.7634, 0.916], ["Al", 0.1481, 0.9869, 0.6719], ["O", 0.0965, 0.9378, 0.7091], ["O", 0.5453, 0.027, 0.959], ["O", 0.6652, 0.6228, 0.7626], ["Nb", 0.826, 0.9732, 0.6785], ["O", 0.2862, 0.1381, 0.6583], ["O", 0.0064, 0.4715, 0.6568], ["Al", 0.8215, 0.4845, 0.9455], ["O", 0.2781, 0.5914, 0.7652], ["O", 0.3351, 0.7001, 0.656], ["O", 0.9813, 0.8738, 0.8683], ["O", 0.5631, 0.4427, 0.9088], ["Al", 0.5283, 0.8422, 0.7182], ["O", 0.8018, 0.6234, 0.9605], ["O", 0.0241, 0.5319, 0.7994], ["O", 0.3926, 0.4328, 0.7354], ["Al", 0.0283, 0.0223, 0.8889], ["O", 0.985, 0.1201, 0.7027], ["O", 0.5707, 0.9115, 0.8098], ["Nb", 0.8923, 0.533, 0.8241]]}, "structure_after_r2scan": {"lattice_angstrom": [[9.567, 5.524, 0.0], [-9.567, 5.524, 0.0], [0.0, 0.0, 45.469]], "sites_fractional": [["Ga", 0.9994, 0.4967, 0.6166], ["Ga", 0.167, 0.8334, 0.6168], ["Ga", 0.999, 0.9988, 0.6151], ["Ga", 0.1593, 0.3265, 0.6152], ["Ga", 0.332, 0.6687, 0.6158], ["Ga", 0.3283, 0.164, 0.62], ["Ga", 0.494, 0.5027, 0.6189], ["Ga", 0.6642, 0.8309, 0.6138], ["Ga", 0.5015, 0.0046, 0.6168], ["Ga", 0.669, 0.3365, 0.6203], ["Ga", 0.824, 0.6642, 0.617], ["Ga", 0.832, 0.1637, 0.6158], ["N", 0.1636, 0.666, 0.603], ["N", 0.3332, 0.0008, 0.6029], ["N", 0.1656, 0.1644, 0.602], ["N", 0.3265, 0.498, 0.6032], ["N", 0.4991, 0.8361, 0.6024], ["N", 0.4989, 0.3344, 0.6065], ["N", 0.6595, 0.6625, 0.6014], ["N", 0.8328, 0.9983, 0.6015], ["N", 0.667, 0.1711, 0.6036], ["N", 0.833, 0.5001, 0.604], ["N", 0.997, 0.8284, 0.6035], ["N", 0.9951, 0.3307, 0.6015], ["Ga", 0.166, 0.6667, 0.56], ["Ga", 0.3335, 0.0008, 0.5603], ["Ga", 0.1673, 0.1664, 0.5597], ["Ga", 0.3329, 0.4997, 0.5601], ["Ga", 0.4998, 0.8342, 0.5596], ["Ga", 0.4998, 0.3333, 0.5618], ["Ga", 0.6655, 0.6654, 0.5594], ["Ga", 0.8338, 0.0002, 0.5592], ["Ga", 0.6666, 0.1678, 0.5604], ["Ga", 0.8329, 0.4995, 0.5607], ["Ga", 0.9995, 0.8321, 0.5602], ["Ga", 0.9995, 0.3331, 0.5593], ["N", 0.0, 0.5, 0.5459], ["N", 0.1667, 0.8333, 0.5459], ["N", 0.0, 0.0, 0.5459], ["N", 0.1667, 0.3333, 0.5459], ["N", 0.3333, 0.6667, 0.5459], ["N", 0.3333, 0.1667, 0.5459], ["N", 0.5, 0.5, 0.5459], ["N", 0.6667, 0.8333, 0.5459], ["N", 0.5, 0.0, 0.5459], ["N", 0.6667, 0.3333, 0.5459], ["N", 0.8333, 0.6667, 0.5459], ["N", 0.8333, 0.1667, 0.5459], ["Ga", 0.0, 0.5, 0.5028], ["Ga", 0.1667, 0.8333, 0.5028], ["Ga", 0.0, 0.0, 0.5028], ["Ga", 0.1667, 0.3333, 0.5028], ["Ga", 0.3333, 0.6667, 0.5028], ["Ga", 0.3333, 0.1667, 0.5028], ["Ga", 0.5, 0.5, 0.5028], ["Ga", 0.6667, 0.8333, 0.5028], ["Ga", 0.5, 0.0, 0.5028], ["Ga", 0.6667, 0.3333, 0.5028], ["Ga", 0.8333, 0.6667, 0.5028], ["Ga", 0.8333, 0.1667, 0.5028], ["N", 0.1667, 0.6667, 0.4888], ["N", 0.3333, 1.0, 0.4888], ["N", 0.1667, 0.1667, 0.4888], ["N", 0.3333, 0.5, 0.4888], ["N", 0.5, 0.8333, 0.4888], ["N", 0.5, 0.3333, 0.4888], ["N", 0.6667, 0.6667, 0.4888], ["N", 0.8333, 1.0, 0.4888], ["N", 0.6667, 0.1667, 0.4888], ["N", 0.8333, 0.5, 0.4888], ["N", 0.0, 0.8333, 0.4888], ["N", 1.0, 0.3333, 0.4888], ["Ga", 0.1667, 0.6667, 0.4457], ["Ga", 0.3333, 1.0, 0.4457], ["Ga", 0.1667, 0.1667, 0.4457], ["Ga", 0.3333, 0.5, 0.4457], ["Ga", 0.5, 0.8333, 0.4457], ["Ga", 0.5, 0.3333, 0.4457], ["Ga", 0.6667, 0.6667, 0.4457], ["Ga", 0.8333, 1.0, 0.4457], ["Ga", 0.6667, 0.1667, 0.4457], ["Ga", 0.8333, 0.5, 0.4457], ["Ga", 0.0, 0.8333, 0.4457], ["Ga", 1.0, 0.3333, 0.4457], ["N", 0.0, 0.5, 0.4316], ["N", 0.1667, 0.8333, 0.4316], ["N", 0.0, 0.0, 0.4316], ["N", 0.1667, 0.3333, 0.4316], ["N", 0.3333, 0.6667, 0.4316], ["N", 0.3333, 0.1667, 0.4316], ["N", 0.5, 0.5, 0.4316], ["N", 0.6667, 0.8333, 0.4316], ["N", 0.5, 0.0, 0.4316], ["N", 0.6667, 0.3333, 0.4316], ["N", 0.8333, 0.6667, 0.4316], ["N", 0.8333, 0.1667, 0.4316], ["Ga", 0.0, 0.5, 0.3886], ["Ga", 0.1667, 0.8333, 0.3886], ["Ga", 0.0, 0.0, 0.3886], ["Ga", 0.1667, 0.3333, 0.3886], ["Ga", 0.3333, 0.6667, 0.3886], ["Ga", 0.3333, 0.1667, 0.3886], ["Ga", 0.5, 0.5, 0.3886], ["Ga", 0.6667, 0.8333, 0.3886], ["Ga", 0.5, 0.0, 0.3886], ["Ga", 0.6667, 0.3333, 0.3886], ["Ga", 0.8333, 0.6667, 0.3886], ["Ga", 0.8333, 0.1667, 0.3886], ["N", 0.1667, 0.6667, 0.3745], ["N", 0.3333, 1.0, 0.3745], ["N", 0.1667, 0.1667, 0.3745], ["N", 0.3333, 0.5, 0.3745], ["N", 0.5, 0.8333, 0.3745], ["N", 0.5, 0.3333, 0.3745], ["N", 0.6667, 0.6667, 0.3745], ["N", 0.8333, 1.0, 0.3745], ["N", 0.6667, 0.1667, 0.3745], ["N", 0.8333, 0.5, 0.3745], ["N", 0.0, 0.8333, 0.3745], ["N", 1.0, 0.3333, 0.3745], ["H", 0.3333, 1.0, 0.3521], ["H", 0.1667, 0.1667, 0.3521], ["H", 0.3333, 0.5, 0.3521], ["H", 0.5, 0.8333, 0.3521], ["H", 0.6667, 0.6667, 0.3521], ["H", 0.6667, 0.1667, 0.3521], ["H", 0.8333, 0.5, 0.3521], ["H", 0.0, 0.8333, 0.3521], ["H", 1.0, 0.3333, 0.3521], ["Ga", 0.9993, 0.4975, 0.0009], ["Ga", 0.175, 0.8438, 0.9993], ["Ga", 0.0066, 0.0015, 0.001], ["Ga", 0.1622, 0.3303, 0.9993], ["Ga", 0.3375, 0.6705, 0.9989], ["Ga", 0.336, 0.1678, 0.9986], ["Ga", 0.5012, 0.5002, 0.0008], ["Ga", 0.6713, 0.8326, 0.0017], ["Ga", 0.5066, 0.0042, 0.9978], ["Ga", 0.6667, 0.3313, 0.0007], ["Ga", 0.8327, 0.6643, 0.0008], ["Ga", 0.8341, 0.1629, 0.0024], ["N", 0.1684, 0.6693, 0.0121], ["N", 0.3441, 0.0076, 0.0147], ["N", 0.171, 0.1687, 0.0143], ["N", 0.3313, 0.4995, 0.0126], ["N", 0.5043, 0.8353, 0.0133], ["N", 0.5018, 0.334, 0.014], ["N", 0.6672, 0.6654, 0.0151], ["N", 0.8372, 0.998, 0.0154], ["N", 0.6712, 0.1687, 0.0148], ["N", 0.8341, 0.4991, 0.0146], ["N", 0.0004, 0.8317, 0.0137], ["N", 0.0005, 0.333, 0.015], ["Ga", 0.1671, 0.6676, 0.0563], ["Ga", 0.3357, 0.002, 0.0568], ["Ga", 0.1679, 0.1673, 0.057], ["Ga", 0.3326, 0.4998, 0.0564], ["Ga", 0.5005, 0.8344, 0.0566], ["Ga", 0.4998, 0.3328, 0.0569], ["Ga", 0.6668, 0.6665, 0.0576], ["Ga", 0.834, 0.9996, 0.0577], ["Ga", 0.6665, 0.1666, 0.0572], ["Ga", 0.8331, 0.4996, 0.0573], ["Ga", 0.0001, 0.8331, 0.0568], ["Ga", 0.0003, 0.3333, 0.0575], ["N", 0.0, 0.5, 0.0712], ["N", 0.1667, 0.8333, 0.0712], ["N", 0.0, 0.0, 0.0712], ["N", 0.1667, 0.3333, 0.0712], ["N", 0.3333, 0.6667, 0.0712], ["N", 0.3333, 0.1667, 0.0712], ["N", 0.5, 0.5, 0.0712], ["N", 0.6667, 0.8333, 0.0712], ["N", 0.5, 0.0, 0.0712], ["N", 0.6667, 0.3333, 0.0712], ["N", 0.8333, 0.6667, 0.0712], ["N", 0.8333, 0.1667, 0.0712], ["Ga", 0.0, 0.5, 0.1142], ["Ga", 0.1667, 0.8333, 0.1142], ["Ga", 0.0, 0.0, 0.1142], ["Ga", 0.1667, 0.3333, 0.1142], ["Ga", 0.3333, 0.6667, 0.1142], ["Ga", 0.3333, 0.1667, 0.1142], ["Ga", 0.5, 0.5, 0.1142], ["Ga", 0.6667, 0.8333, 0.1142], ["Ga", 0.5, 0.0, 0.1142], ["Ga", 0.6667, 0.3333, 0.1142], ["Ga", 0.8333, 0.6667, 0.1142], ["Ga", 0.8333, 0.1667, 0.1142], ["N", 0.1667, 0.6667, 0.1283], ["N", 0.3333, 1.0, 0.1283], ["N", 0.1667, 0.1667, 0.1283], ["N", 0.3333, 0.5, 0.1283], ["N", 0.5, 0.8333, 0.1283], ["N", 0.5, 0.3333, 0.1283], ["N", 0.6667, 0.6667, 0.1283], ["N", 0.8333, 1.0, 0.1283], ["N", 0.6667, 0.1667, 0.1283], ["N", 0.8333, 0.5, 0.1283], ["N", 0.0, 0.8333, 0.1283], ["N", 1.0, 0.3333, 0.1283], ["Ga", 0.1667, 0.6667, 0.1714], ["Ga", 0.3333, 1.0, 0.1714], ["Ga", 0.1667, 0.1667, 0.1714], ["Ga", 0.3333, 0.5, 0.1714], ["Ga", 0.5, 0.8333, 0.1714], ["Ga", 0.5, 0.3333, 0.1714], ["Ga", 0.6667, 0.6667, 0.1714], ["Ga", 0.8333, 1.0, 0.1714], ["Ga", 0.6667, 0.1667, 0.1714], ["Ga", 0.8333, 0.5, 0.1714], ["Ga", 0.0, 0.8333, 0.1714], ["Ga", 1.0, 0.3333, 0.1714], ["N", 0.0, 0.5, 0.1854], ["N", 0.1667, 0.8333, 0.1854], ["N", 0.0, 0.0, 0.1854], ["N", 0.1667, 0.3333, 0.1854], ["N", 0.3333, 0.6667, 0.1854], ["N", 0.3333, 0.1667, 0.1854], ["N", 0.5, 0.5, 0.1854], ["N", 0.6667, 0.8333, 0.1854], ["N", 0.5, 0.0, 0.1854], ["N", 0.6667, 0.3333, 0.1854], ["N", 0.8333, 0.6667, 0.1854], ["N", 0.8333, 0.1667, 0.1854], ["Ga", 0.0, 0.5, 0.2285], ["Ga", 0.1667, 0.8333, 0.2285], ["Ga", 0.0, 0.0, 0.2285], ["Ga", 0.1667, 0.3333, 0.2285], ["Ga", 0.3333, 0.6667, 0.2285], ["Ga", 0.3333, 0.1667, 0.2285], ["Ga", 0.5, 0.5, 0.2285], ["Ga", 0.6667, 0.8333, 0.2285], ["Ga", 0.5, 0.0, 0.2285], ["Ga", 0.6667, 0.3333, 0.2285], ["Ga", 0.8333, 0.6667, 0.2285], ["Ga", 0.8333, 0.1667, 0.2285], ["N", 0.1667, 0.6667, 0.2426], ["N", 0.3333, 1.0, 0.2426], ["N", 0.1667, 0.1667, 0.2426], ["N", 0.3333, 0.5, 0.2426], ["N", 0.5, 0.8333, 0.2426], ["N", 0.5, 0.3333, 0.2426], ["N", 0.6667, 0.6667, 0.2426], ["N", 0.8333, 1.0, 0.2426], ["N", 0.6667, 0.1667, 0.2426], ["N", 0.8333, 0.5, 0.2426], ["N", 0.0, 0.8333, 0.2426], ["N", 1.0, 0.3333, 0.2426], ["H", 0.3333, 1.0, 0.265], ["H", 0.1667, 0.1667, 0.265], ["H", 0.3333, 0.5, 0.265], ["H", 0.5, 0.8333, 0.265], ["H", 0.6667, 0.6667, 0.265], ["H", 0.6667, 0.1667, 0.265], ["H", 0.8333, 0.5, 0.265], ["H", 0.0, 0.8333, 0.265], ["H", 1.0, 0.3333, 0.265], ["Al", 0.1701, 0.1821, 0.9418], ["Nb", 0.6178, 0.2529, 0.7796], ["O", 0.0356, 0.3658, 0.9063], ["O", 0.5171, 0.6914, 0.7018], ["Al", 0.2012, 0.9167, 0.9271], ["Nb", 0.0339, 0.3546, 0.6821], ["O", 0.5492, 0.6864, 0.9159], ["O", 0.5014, 0.0113, 0.658], ["O", 0.2915, 0.6029, 0.8982], ["Al", 0.7791, 0.5143, 0.6817], ["O", 0.8705, 0.6643, 0.8044], ["Al", 0.9611, 0.3061, 0.9432], ["O", 0.1635, 0.1729, 0.7533], ["O", 0.7766, 0.7038, 0.9082], ["O", 0.0039, 0.6303, 0.8563], ["O", 0.3063, 0.7886, 0.7975], ["O", 0.2083, 0.4803, 0.6986], ["O", 0.9545, 0.4531, 0.9608], ["Nb", 0.5872, 0.461, 0.7426], ["O", 0.8651, 0.9919, 0.9082], ["Al", 0.3323, 0.4814, 0.8302], ["O", 0.4458, 0.4894, 0.8579], ["O", 0.116, 0.3046, 0.9592], ["O", 0.4122, 0.9734, 0.8522], ["O", 0.7168, 0.359, 0.812], ["O", 0.6781, 0.992, 0.702], ["O", 0.8911, 0.3551, 0.8553], ["O", 0.9421, 0.8376, 0.7531], ["O", 0.5676, 0.1671, 0.7162], ["Al", 0.9148, 0.216, 0.7698], ["O", 0.8199, 0.1317, 0.6559], ["O", 0.1791, 0.4211, 0.852], ["O", 0.7619, 0.6244, 0.6553], ["O", 0.9739, 0.2228, 0.8062], ["Al", 0.4599, 0.0046, 0.8879], ["O", 0.207, 0.9254, 0.9642], ["O", 0.3268, 0.8752, 0.9117], ["O", 0.4744, 0.085, 0.7926], ["O", 0.0528, 0.3403, 0.7496], ["Nb", 0.4118, 0.7497, 0.9203], ["O", 0.1127, 0.2933, 0.6543], ["O", 0.8034, 0.0734, 0.8561], ["Al", 0.6427, 0.6641, 0.6791], ["O", 0.1922, 0.8555, 0.6585], ["O", 0.7209, 0.8319, 0.9614], ["Al", 0.3679, 0.5887, 0.6802], ["O", 0.8461, 0.1401, 0.9619], ["O", 0.0727, 0.1723, 0.8686], ["O", 0.6357, 0.5136, 0.7015], ["O", 0.4564, 0.6476, 0.8135], ["Nb", 0.0178, 0.03, 0.7358], ["Al", 0.6984, 0.9663, 0.7781], ["Al", 0.2047, 0.4183, 0.8916], ["O", 0.8554, 0.5029, 0.9075], ["O", 0.5198, 0.5241, 0.9604], ["Al", 0.3467, 0.8561, 0.6724], ["O", 0.5536, 0.8396, 0.7565], ["O", 0.4755, 0.5436, 0.6578], ["O", 0.1096, 0.7226, 0.75], ["O", 0.7183, 0.3999, 0.7482], ["Nb", 0.9707, 0.2364, 0.846], ["O", 0.8701, 0.0405, 0.7585], ["O", 0.2799, 0.3805, 0.7978], ["Al", 0.4296, 0.3814, 0.9354], ["O", 0.3793, 0.8423, 0.7082], ["O", 0.9897, 0.972, 0.6559], ["Nb", 0.9303, 0.7022, 0.8859], ["O", 0.7005, 0.3416, 0.6622], ["O", 0.6847, 0.8243, 0.6539], ["O", 0.4864, 0.3112, 0.7708], ["O", 0.5146, 0.1568, 0.9069], ["O", 0.9222, 0.6228, 0.7021], ["O", 0.6594, 0.7835, 0.8618], ["Al", 0.1604, 0.6569, 0.7768], ["Al", 0.8834, 0.3727, 0.8935], ["O", 0.3343, 0.2345, 0.9598], ["Nb", 0.6071, 0.5803, 0.8804], ["Al", 0.4243, 0.7358, 0.7837], ["Al", 0.0146, 0.757, 0.7262], ["O", 0.7911, 0.2464, 0.9205], ["O", 0.2739, 0.3373, 0.9152], ["Al", 0.4262, 0.9458, 0.8164], ["O", 0.0157, 0.0321, 0.9603], ["O", 0.7429, 0.5685, 0.8587], ["Al", 0.816, 0.7511, 0.7806], ["O", 0.7506, 0.8484, 0.7986], ["O", 0.7939, 0.8247, 0.7017], ["Nb", 0.2416, 0.395, 0.7593], ["O", 0.6661, 0.3313, 0.9592], ["O", 0.7336, 0.1507, 0.7734], ["O", 0.1589, 0.0508, 0.9144], ["O", 0.5689, 0.9278, 0.8978], ["Al", 0.6184, 0.7927, 0.8256], ["O", 0.8527, 0.2842, 0.7023], ["O", 0.3567, 0.6964, 0.9584], ["Al", 0.6198, 0.176, 0.9365], ["Al", 0.8506, 0.9941, 0.9471], ["Nb", 0.6673, 0.1645, 0.6873], ["Al", 0.7212, 0.9411, 0.8828], ["Al", 0.6739, 0.669, 0.942], ["O", 0.0536, 0.7624, 0.916], ["Al", 0.1479, 0.985, 0.6719], ["O", 0.0978, 0.9361, 0.7093], ["O", 0.545, 0.0287, 0.9591], ["O", 0.6636, 0.6227, 0.7632], ["Nb", 0.8264, 0.9727, 0.6786], ["O", 0.2865, 0.1362, 0.6586], ["O", 0.0041, 0.4681, 0.657], ["Al", 0.8198, 0.4842, 0.9454], ["O", 0.2786, 0.5905, 0.7657], ["O", 0.3357, 0.6997, 0.6562], ["O", 0.9806, 0.8736, 0.8683], ["O", 0.5629, 0.4459, 0.9095], ["Al", 0.5282, 0.8416, 0.718], ["O", 0.8004, 0.623, 0.9606], ["O", 0.0255, 0.5316, 0.8], ["O", 0.3916, 0.4324, 0.7356], ["Al", 0.0275, 0.0226, 0.8885], ["O", 0.9863, 0.1191, 0.7031], ["O", 0.5712, 0.9119, 0.8097], ["Nb", 0.8906, 0.5304, 0.8239]]}, "definitions": "The barrier for holes is the channel's valence edge less the insulator's, and that for electrons is the insulator's conduction edge less the channel's. By our own rule, the glass's valence edge passes over one filled level for every 20 anions, which in oxides usually puts it 0.2 to 0.7 eV under the highest, and with nitrogen can put it further. Its conduction edge passes over up to as many empty levels that are spread over fewer than ten atoms.", "run_times": ["r²SCAN and HSE06 on the channel's crystal (4 atoms): 11 s on 16 vCPUs (Intel Xeon).", "melt, quench and vibrations of the glass with PET-MAD, 6 runs (112 atoms): 2,189 to 4,916 s each on 4 vCPUs (AMD EPYC).", "r²SCAN relaxation of the glass in the DFT code, 6 runs (112 atoms): 214 to 673 s each on 16 vCPUs (AMD EPYC, Intel Xeon).", "levels of the glass in the DFT code, once with HSE06 and twice with dielectric-dependent PBE0, 6 runs (112 atoms): 176 to 560 s each on 16 vCPUs (AMD EPYC, Intel Xeon).", "melt and quench of the insulator on the channel with PET-MAD, 10 runs (289 atoms): 715 to 1,862 s each on 16 vCPUs (AMD EPYC, Intel Xeon).", "r²SCAN relaxation of the stack in the DFT code, 10 runs (379 atoms): 318 to 769 s each on 16 vCPUs (AMD EPYC, Intel Xeon)."]}